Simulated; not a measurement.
{"material": "Ru(0001) on IrO₂(110) (rutile structure)", "family": "metal films on ceramics with which they would react", "design": {"metal": "Ru(0001)", "substrate": "IrO2(110)"}, "interface": "Ru(0001) on IrO₂(110) (rutile structure)", "metal_structure": "hcp", "model": "A clean film on a clean face, at 0 K. It is strained to a common cell with at least six of its atoms to a layer, and never to a smaller one or a multiple of that, even where the two lattices match, so it usually meets the face at many different sites. The work of adhesion is the work to part them, or twice the metal's surface energy if that is less. The contact angle follows from it by the Young–Dupré equation.", "method": "r²SCAN+rVV10 with PAW at 450 eV, in the DFT code. The learned potential PET-MAD searched for the face's reconstruction and the film's placing, and DFT relaxed the lowest that it found, with the ceramic's lower half held and the film's outer layers rigid. There is no dipole correction. Each material's crystal and surface energy, and an insulator's band edges, were calculated once beforehand, and aren't among this design's timed runs.", "check_against_measurements": {"summary": "This method failed its check. On 45 pairs that would react, changes in the work of adhesion were 1.3 J/m² from those of liquid drops, mostly read at second hand, where 0.45 was allowed and predicting none gives 0.94. Under half of the large changes had the right sign. The drops' works were divided by 0.78, for temperature. A real drop lies on the products of its reaction, while this film lies on the unreacted crystal. The angle was not scored, and the height and any barrier are unchecked.", "properties": {}}, "known_limit": "There is no Hubbard U, and no spin unless the metal is a magnet, so the oxide's metal ions at the cut face may be poorly described.", "work_of_adhesion_J_per_m2": 2.95, "work_to_part_J_per_m2": 2.95, "work_to_part_before_sides_relax_J_per_m2": 3.97, "work_to_part_by_PET_MAD_J_per_m2": 2.28, "given_back_as_sides_relax_J_per_m2": {"film": 0.36, "ceramic": 0.66}, "contact_angle_degrees": 95, "metal_surface_energy_J_per_m2": 3.24, "ceramic_surface_energy_mean_of_both_faces_J_per_m2": 2.08, "first_layer_above_highest_ceramic_atom_angstrom": 1.52, "first_layer_to_nearest_ceramic_atom": {"Ru–O": {"least_angstrom": 2.02, "mean_angstrom": 2.26, "film_atoms": 10, "film_atoms_near_the_least": 9, "near_means_within_angstrom": 0.35}, "Ru–Ir": {"least_angstrom": 2.62, "mean_angstrom": 2.95, "film_atoms": 10, "film_atoms_near_the_least": 6, "near_means_within_angstrom": 0.35}}, "in_the_top_angstrom_of_a_cell_of_the_bare_face": "1 O", "area_angstrom2": 60.0, "film_principal_strains": [-0.0049, -0.0425], "angle_as_laid_between_film_shortest_in_plane_bond_and_face_shortest_repeat_degrees": 14.1, "k_mesh": [4, 3, 1], "crystals": ["IrO₂ is indexed in P42/mnm, with a = 4.473 Å, c = 3.159 Å, as DFT relaxed it. It started from the Crystallography Open Database's entry 2101854, which PET-MAD relaxed first."], "structure_relaxed_by_PET_MAD": {"cell_angstrom": [[-6.326, 3.159, 0.0], [-6.326, -6.318, 0.0], [0.0, 0.0, 27.705]], "elements": ["O", "O", "O", "O", "O", "O", "O", "O", "O", "Ir", "Ir", "Ir", "Ir", "Ir", "Ir", "O", "O", "O", "O", "O", "O", "O", "O", "O", "O", "O", "O", "Ir", "Ir", "Ir", "Ir", "Ir", "Ir", "O", "O", "O", "O", "O", "O", "O", "O", "O", "O", "O", "O", "Ir", "Ir", "Ir", "Ir", "Ir", "Ir", "O", "O", "O", "Ru", "Ru", "Ru", "Ru", "Ru", "Ru", "Ru", "Ru", "Ru", "Ru", "Ru", "Ru", "Ru", "Ru", "Ru", "Ru", "Ru", "Ru", "Ru", "Ru", "Ru", "Ru", "Ru", "Ru", "Ru", "Ru", "Ru", "Ru", "Ru", "Ru", "Ru", "Ru", "Ru", "Ru", "Ru", "Ru", "Ru", "Ru", "Ru", "Ru"], "positions_angstrom": [[-9.486, -3.158, 5.5], [-3.16, 0.001, 5.5], [-9.486, 0.001, 5.5], [-5.11, -4.738, 6.649], [-5.11, 1.58, 6.649], [-5.11, -1.579, 6.649], [-7.527, -1.579, 6.635], [-7.527, -4.738, 6.635], [-7.527, 1.58, 6.635], [-6.318, -3.158, 6.73], [-12.644, -3.158, 6.73], [-6.318, 0.001, 6.73], [-9.482, -1.579, 6.664], [-9.482, -4.738, 6.664], [-3.156, -1.579, 6.664], [-9.482, -3.159, 7.898], [-3.156, 0.0, 7.898], [-9.482, 0.0, 7.898], [-6.364, -3.159, 8.64], [-0.038, -0.0, 8.64], [-6.364, -0.0, 8.64], [-8.279, -1.58, 9.856], [-8.279, -4.739, 9.856], [-1.953, -1.58, 9.856], [-10.699, -1.58, 9.856], [-4.373, 1.58, 9.856], [-4.373, -1.58, 9.856], [-9.489, -3.159, 9.856], [-3.163, 0.0, 9.856], [-3.163, -3.159, 9.856], [-6.326, -1.58, 9.856], [-6.326, -4.739, 9.856], [-6.326, 1.58, 9.856], [-6.382, -3.149, 11.11], [-12.677, -3.161, 11.102], [-6.375, 0.001, 11.13], [-9.351, -3.126, 11.803], [-3.053, -0.029, 11.766], [-3.092, -3.185, 11.819], [-5.096, -4.744, 12.888], [-5.029, 1.587, 12.876], [-5.1, -1.579, 12.887], [-7.504, -1.517, 13.525], [-7.479, -4.771, 13.163], [-7.491, 1.566, 13.403], [-6.298, -3.161, 13.196], [0.086, -0.009, 13.169], [-6.209, 0.015, 13.226], [-9.48, -1.577, 13.075], [-3.089, 1.563, 12.922], [-3.155, -1.59, 12.985], [-9.357, -3.275, 14.244], [-3.243, 0.015, 14.182], [-3.537, -3.087, 14.258], [-9.739, -1.604, 15.897], [-12.267, -2.297, 15.784], [-12.977, -4.679, 15.297], [-14.135, -0.332, 15.743], [-14.81, -2.882, 15.895], [-15.412, -5.404, 15.927], [-16.692, -0.927, 15.888], [-17.35, -3.431, 15.668], [-11.597, 0.224, 15.621], [-19.814, -4.13, 15.637], [-10.155, -0.156, 17.953], [-12.67, -0.77, 17.852], [-13.295, -3.331, 17.902], [-14.547, 1.105, 17.881], [-15.194, -1.406, 17.919], [-15.858, -3.928, 17.943], [-10.805, -2.684, 17.925], [-17.776, -2.072, 17.877], [-18.384, -4.578, 17.784], [-13.898, -5.85, 17.87], [-9.711, -1.622, 20.077], [-12.242, -2.254, 20.077], [-12.874, -4.781, 20.077], [-14.139, -0.358, 20.077], [-14.772, -2.885, 20.077], [-15.404, -5.413, 20.077], [-16.67, -0.99, 20.077], [-17.302, -3.517, 20.077], [-11.609, 0.274, 20.077], [-19.833, -4.149, 20.077], [-10.133, -0.147, 22.205], [-12.663, -0.779, 22.205], [-13.296, -3.307, 22.205], [-14.561, 1.116, 22.205], [-15.194, -1.411, 22.205], [-15.826, -3.938, 22.205], [-10.766, -2.675, 22.205], [-17.724, -2.043, 22.205], [-18.357, -4.57, 22.205], [-13.928, -5.834, 22.205]]}, "structure_relaxed_by_DFT": {"cell_angstrom": [[-6.326, 3.159, 0.0], [-6.326, -6.318, 0.0], [0.0, 0.0, 27.705]], "elements": ["O", "O", "O", "O", "O", "O", "O", "O", "O", "Ir", "Ir", "Ir", "Ir", "Ir", "Ir", "O", "O", "O", "O", "O", "O", "O", "O", "O", "O", "O", "O", "Ir", "Ir", "Ir", "Ir", "Ir", "Ir", "O", "O", "O", "O", "O", "O", "O", "O", "O", "O", "O", "O", "Ir", "Ir", "Ir", "Ir", "Ir", "Ir", "O", "O", "O", "Ru", "Ru", "Ru", "Ru", "Ru", "Ru", "Ru", "Ru", "Ru", "Ru", "Ru", "Ru", "Ru", "Ru", "Ru", "Ru", "Ru", "Ru", "Ru", "Ru", "Ru", "Ru", "Ru", "Ru", "Ru", "Ru", "Ru", "Ru", "Ru", "Ru", "Ru", "Ru", "Ru", "Ru", "Ru", "Ru", "Ru", "Ru", "Ru", "Ru"], "positions_angstrom": [[-9.486, -3.158, 5.5], [-3.16, 0.001, 5.5], [-9.486, 0.001, 5.5], [-5.11, -4.738, 6.649], [-5.11, 1.58, 6.649], [-5.11, -1.579, 6.649], [-7.527, -1.579, 6.635], [-7.527, -4.738, 6.635], [-7.527, 1.58, 6.635], [-6.318, -3.158, 6.73], [-12.644, -3.158, 6.73], [-6.318, 0.001, 6.73], [-9.482, -1.579, 6.664], [-9.482, -4.738, 6.664], [-3.156, -1.579, 6.664], [-9.482, -3.159, 7.898], [-3.156, 0.0, 7.898], [-9.482, 0.0, 7.898], [-6.364, -3.159, 8.64], [-0.038, -0.0, 8.64], [-6.364, -0.0, 8.64], [-8.279, -1.58, 9.856], [-8.279, -4.739, 9.856], [-1.953, -1.58, 9.856], [-10.699, -1.58, 9.856], [-4.373, 1.58, 9.856], [-4.373, -1.58, 9.856], [-9.489, -3.159, 9.856], [-3.163, 0.0, 9.856], [-3.163, -3.159, 9.856], [-6.326, -1.58, 9.856], [-6.326, -4.739, 9.856], [-6.326, 1.58, 9.856], [-6.389, -3.149, 11.078], [-12.689, -3.164, 11.075], [-6.374, 0.004, 11.115], [-9.321, -3.134, 11.791], [-3.032, -0.017, 11.764], [-3.083, -3.177, 11.799], [-5.095, -4.751, 12.78], [-5.032, 1.594, 12.896], [-5.1, -1.58, 12.832], [-7.497, -1.532, 13.508], [-7.475, -4.758, 13.116], [-7.478, 1.571, 13.431], [-6.288, -3.164, 13.155], [0.092, 0.005, 13.185], [-6.204, 0.009, 13.219], [-9.477, -1.579, 13.019], [-3.088, 1.568, 12.923], [-3.153, -1.582, 12.967], [-9.38, -3.255, 14.23], [-3.238, 0.015, 14.171], [-3.51, -3.108, 14.21], [-9.77, -1.648, 15.912], [-12.287, -2.31, 15.787], [-13.017, -4.709, 15.386], [-14.18, -0.359, 15.793], [-14.834, -2.935, 15.896], [-15.456, -5.456, 15.915], [-16.718, -0.957, 15.89], [-17.363, -3.476, 15.68], [-11.626, 0.182, 15.578], [-19.83, -4.184, 15.677], [-10.172, -0.174, 17.951], [-12.688, -0.794, 17.867], [-13.307, -3.346, 17.896], [-14.574, 1.08, 17.901], [-15.219, -1.444, 17.914], [-15.869, -3.971, 17.938], [-10.825, -2.71, 17.926], [-17.791, -2.1, 17.881], [-18.39, -4.61, 17.814], [-13.929, -5.873, 17.868], [-9.731, -1.651, 20.05], [-12.261, -2.283, 20.05], [-12.894, -4.81, 20.05], [-14.159, -0.387, 20.05], [-14.791, -2.915, 20.05], [-15.424, -5.442, 20.05], [-16.689, -1.019, 20.05], [-17.322, -3.546, 20.05], [-11.628, 0.244, 20.05], [-19.852, -4.178, 20.05], [-10.152, -0.177, 22.178], [-12.683, -0.809, 22.178], [-13.315, -3.336, 22.178], [-14.581, 1.087, 22.178], [-15.213, -1.44, 22.178], [-15.846, -3.968, 22.178], [-10.785, -2.704, 22.178], [-17.744, -2.072, 22.178], [-18.376, -4.6, 22.178], [-13.948, -5.863, 22.178]]}, "notes_on_the_results": {"warnings": ["By PET-MAD's energies of known phases, these two would react, by 0.18 eV an atom. This is their contact before any new phase has grown."]}, "run_times": ["search of a film's placings with PET-MAD (94 atoms): 62 s on 16 vCPUs (Intel Xeon).", "r²SCAN+rVV10 relaxation of a slab, 5 runs (40 to 94 atoms): 40 to 625 s each on 16 vCPUs (Intel Xeon)."]}